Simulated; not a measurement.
{"film": "amorphous Na₂Si₂O₅", "guest": "Be", "charge": "+2", "method": "Plane-wave PAW DFT in our DFT code, at Γ, in fixed periodic cells with one added atom of the guest. Many starts were proposed by a learned potential, and r²SCAN found every structure here, with a cutoff of 330 eV, coarse grids and a held total spin. Energies are single points at those structures, with a free spin and the program's search for lower electronic states, in r²SCAN, r²SCAN+rVV10 and PBEsol at 570 eV, and in HSE06 and DD-PBE0 at 510 eV. (The cutoffs are smooth, and the program's warnings quote their upper ends, 10% higher.) Another method may prefer another site, spin or path than r²SCAN's. DD-PBE0 is PBE0 with 1/ε∞ of exact exchange, here 0.44. A full shell with a wide gap was tested for a magnetic state only in r²SCAN. There is no spin–orbit coupling, and no thermal or zero-point term. A cell's highest filled and lowest empty Kohn–Sham levels are given where they lie at the guest, shifted for its images, which can put them outside the gap.", "cells": "The film is modelled by 6 periodic cells, with no surface, which were chosen from 8 for a low energy, a wide gap and few dangling bonds. First the learned potential PET-MAD-S 1.6 quenched them from the melt at a median rate of about 70 K/ps, with springs to keep hot anions from pairing. r²SCAN, in an earlier build of our DFT code, then aged each by keeping whichever of over 100 local disturbances lowered it, and r²SCAN+rVV10 relaxed it to zero stress. This record uses 2 of them.", "check_against_measurements": "This film and charge haven't been checked. In the method's main check, which it missed, singly charged ions' barriers in SiO₂ and As₂Se₃ were about a quarter too low. Six looser comparisons were from 56% too low to 31% too high, and four disputed or doubtful measurements were missed by factors of 2 to 9.", "known_errors": "Cells' barriers scatter by a median 21% of their mean. A missed chain leaves a barrier too high, and a missed site too low. Searched twice as hard from another seed, 11 barriers under 2.8 eV moved by a mean of 7% (37% at worst). Higher ones are usually too high: 11 moved by a mean of 12% (39% at worst), mostly downwards. The RPA, at r²SCAN's structures, differed from 113 full shells' barriers by a mean of 4%, and VASP's r²SCAN from 14 barriers by 1%. In cells four times as large, 9 barriers at charge +1 moved by a mean of 1.4%, and 3 other saddles weren't found again. Real films have rarer and deeper traps, and other defects, than a few small cells do.", "film_alone": {"atoms_in_a_cell": {"Na": 24, "O": 60, "Si": 24}, "density_g_per_cm3": 2.49, "r²SCAN_permittivity_at_Γ_as_a_median_of_three_cells": {"static": 5.92, "optical": 2.27}, "gap_at_Γ_eV": {"r²SCAN": 4.28, "r²SCAN+rVV10": 4.16, "PBEsol": 3.69, "HSE06": 5.36, "DD-PBE0": 8.0}}, "definitions": "A cell's barrier is the highest top on the lowest chain of hops found that takes the guest from its lowest site to a site at least 10 Å away, and counts from the lowest site. The search, in r²SCAN, pulled the guest from the low sites in many directions, ran elastic bands between some of them, converged the saddles that mattered, and relaxed to both sides of each. The other methods were run only at the first site and r²SCAN's one or two highest tops, so they can miss their own highest. It's that atom's own barrier, with no field and no other defect. The charge is the whole cell's, and the barrier has no correction for its images. The film's strain energy is that of its atoms as they stand, with the guest taken away, over the untouched film. Its lasting change compares the last site with the first, each emptied and relaxed. Two of the film's atoms count as bonded up to 0.33 Å over their covalent radii's sum, unless both are Si, Ge, B or P and they share two or more N, O or C neighbours. A bond is listed as broken or made only if their distance also changes by over 0.5 Å, and a metal's contacts with metals, Si or Ge aren't listed.", "this_charge's_mean_energy_over_the_stablest_at_mid-gap_eV": {"r²SCAN": 0.0, "HSE06": 0.0}, "mean_barrier_eV": {"r²SCAN": 2.74, "r²SCAN+rVV10": 2.74, "PBEsol": 2.71, "HSE06": 2.76, "DD-PBE0": 2.79}, "methods_spread_percent_of_r²SCAN's": 3, "methods_agree_on_the_cells'_order": true, "rates": {"about": "log₁₀ of the rate a second of such a move, from each method's mean barrier, with an assumed prefactor of 10¹³ a second, no field, and the film and the charge unchanged. An error of 0.2 eV is 1.5 powers of ten at 400 °C.", "100 °C": {"r²SCAN": -24.0, "r²SCAN+rVV10": -24.0, "PBEsol": -23.6, "HSE06": -24.3, "DD-PBE0": -24.7, "r²SCAN's_slowest_and_fastest_cells": [-26.7, -21.5]}, "400 °C": {"r²SCAN": -7.5, "r²SCAN+rVV10": -7.5, "PBEsol": -7.3, "HSE06": -7.7, "DD-PBE0": -7.9, "r²SCAN's_slowest_and_fastest_cells": [-9.0, -6.1]}}, "by_cell": {"cell 1": {"search": "10 paths that a learned potential proposed, 344 pulls and 10 bands met 260 sites and 71 converged saddles, in 21,955 force calls, of which the last 4,803 gained little or nothing. It had gone on from a lower site that was found after it first ended.", "barrier_eV": {"PBEsol": 2.95, "HSE06": 2.91, "DD-PBE0": 2.98}, "r²SCAN": {"lowest_site": {"film's_bonds_changed": {"broken": {"Na–O": 8}, "made": {"Na–O": 6}}, "neighbours_Å": "O 1.62, O 1.63, O 1.69, O 1.73", "guest's_Bader_charge_e": 1.77, "cell's_moment_μB": 0, "film's_strain_energy_eV": 4.44}, "highest_top": {"distance_from_the_lowest_site_Å": 4.2, "film's_bonds_changed_since_then": {"broken": {"Na–O": 15}, "made": {"Na–O": 20}}, "neighbours_Å": "O 1.46, O 1.47, O 2.13", "guest's_Bader_charge_e": 1.75, "cell's_moment_μB": 0, "film's_strain_energy_eV": 4.15, "atoms_within_3.6_Å_of_the_guest_xyz": "O -1.24 -0.07 0.75; O 0.68 0.95 -0.89; O 1.90 -0.09 0.97; Si 2.15 1.01 -0.23; Si -1.92 1.43 0.92; Na 0.25 -1.80 2.17; Na -0.71 1.72 -2.33; O -1.16 -2.41 -1.52; O -2.18 2.21 -0.59; O -1.16 2.35 1.93; O 3.27 0.50 -1.26; Na -2.74 -2.26 0.15; O 2.58 2.47 0.23"}, "hops": [{"top_eV": 2.86, "neighbours_at_the_top_Å": "O 1.52, O 1.55, O 1.88", "next_site_eV": 0.88, "neighbours_there_Å": "O 1.65, O 1.67, O 1.68, O 1.72", "guest_moves_Å": 3.8, "film's_largest_move_Å": 2.9, "lesser_sites_passed": 7}, {"top_eV": 2.48, "neighbours_at_the_top_Å": "O 1.59, O 1.60, O 1.75", "next_site_eV": 0.72, "neighbours_there_Å": "O 1.53, O 1.55, O 1.56", "guest_moves_Å": 3.0, "film's_largest_move_Å": 2.4}, {"top_eV": 2.41, "neighbours_at_the_top_Å": "O 1.43, O 1.44, Na 3.00", "next_site_eV": 1.11, "neighbours_there_Å": "O 1.53, O 1.55, O 1.57, Na 2.67", "guest_moves_Å": 2.7, "film's_largest_move_Å": 2.6, "lesser_sites_passed": 2}, {"top_eV": 2.42, "neighbours_at_the_top_Å": "O 1.44, O 1.44, Na 3.00", "next_site_eV": 0.91, "neighbours_there_Å": "O 1.53, O 1.53, O 1.57", "guest_moves_Å": 2.1, "film's_largest_move_Å": 1.7, "lesser_sites_passed": 1}, {"neighbours_at_the_top_Å": "O 1.46, O 1.47, O 2.13", "next_site_eV": 0.93, "neighbours_there_Å": "O 1.52, O 1.54, O 1.59", "guest_moves_Å": 3.7, "film's_largest_move_Å": 2.5, "lesser_sites_passed": 4}, {"top_eV": 2.51, "neighbours_at_the_top_Å": "O 1.54, O 1.56, O 1.67, Na 2.53", "next_site_eV": 0.75, "neighbours_there_Å": "O 1.60, O 1.62, O 1.73, O 1.76", "guest_moves_Å": 6.9, "film's_largest_move_Å": 3.2, "lesser_sites_passed": 9}], "film's_bonds_changed_at_the_end": {"broken": {"Na–O": 13}, "made": {"Na–O": 12}}, "lasting_change_in_the_film_eV": 0.62}}, "cell 2": {"search": "15 paths that a learned potential proposed, 742 pulls (10 of them drawing together atoms of the film that had lost a bond) and 24 bands met 503 sites and 128 converged saddles, in 44,758 force calls, of which the last 3,982 gained little or nothing. It had gone on from a lower site that was found after it first ended.", "barrier_eV": {"r²SCAN": 2.55, "r²SCAN+rVV10": 2.53, "PBEsol": 2.47, "HSE06": 2.6, "DD-PBE0": 2.59}, "r²SCAN": {"lowest_site": {"film's_bonds_changed": {"broken": {"Na–O": 28, "Si–O": 1}, "made": {"Na–O": 28, "Si–O": 1}}, "neighbours_Å": "O 1.60, O 1.64, O 1.65, O 1.72", "guest's_Bader_charge_e": 1.78, "cell's_moment_μB": 0, "film's_strain_energy_eV": 5.58, "atoms_within_3.6_Å_of_the_guest_xyz": "O 0.39 1.50 0.40; O 0.60 -0.98 1.17; O 0.55 -0.45 -1.49; O -1.72 -0.08 -0.14; Na -1.32 -2.35 0.65; Na -0.47 1.67 -2.21; Si 0.13 -1.85 -2.21; Si 1.67 2.39 0.09; Si -3.01 0.36 -0.96; Si 1.18 -1.67 2.46; Na -2.31 0.22 2.32; O -0.61 -2.99 -1.40; Na 3.39 -0.21 0.69; O 1.69 2.63 -1.56"}, "highest_top": {"distance_from_the_lowest_site_Å": 5.2, "film's_bonds_changed_since_then": {"broken": {"Na–O": 11}, "made": {"Na–O": 10}}, "neighbours_Å": "O 1.47, O 1.65, O 1.75", "guest's_Bader_charge_e": 1.77, "cell's_moment_μB": 0, "film's_strain_energy_eV": 3.66, "atoms_within_3.6_Å_of_the_guest_xyz": "O -0.03 0.39 -1.42; O 0.50 -1.43 0.66; O -0.15 1.21 1.27; O -2.52 0.17 -0.18; Na -1.46 2.08 -0.75; Si -0.53 0.26 2.63; Si 1.84 -1.18 1.82; O -1.75 -0.70 2.20; O 2.84 -0.24 1.05; Si -0.17 -2.99 0.60; Si 0.34 0.50 -3.00; O 0.85 -0.48 3.01; Na -2.20 -1.15 -2.14; O -1.67 -2.82 -0.06; Si -3.03 -0.38 1.20; Si 0.58 2.77 1.72"}, "hops": [{"top_eV": 0.43, "top_is": "the highest point of a pull or a band, as no saddle converged", "neighbours_at_the_top_Å": "O 1.51, O 1.54, O 1.57", "next_site_eV": 0.01, "neighbours_there_Å": "O 1.61, O 1.64, O 1.66, O 1.67", "guest_moves_Å": 1.8, "film's_largest_move_Å": 1.4, "lesser_sites_passed": 1}, {"top_eV": 2.4, "top_is": "the highest point of a pull or a band, as no saddle converged", "neighbours_at_the_top_Å": "O 1.49, O 1.55, O 1.68", "next_site_eV": 1.73, "neighbours_there_Å": "O 1.50, O 1.55, O 1.70", "guest_moves_Å": 3.1, "film's_largest_move_Å": 1.9}, {"top_eV": 2.55, "neighbours_at_the_top_Å": "O 1.47, O 1.65, O 1.75", "next_site_eV": 1.78, "neighbours_there_Å": "O 1.49, O 1.59, O 1.64", "guest_moves_Å": 1.5, "film's_largest_move_Å": 1.2}, {"top_eV": 2.44, "neighbours_at_the_top_Å": "O 1.45, O 1.49", "next_site_eV": 1.77, "neighbours_there_Å": "O 1.54, O 1.54, O 1.62", "guest_moves_Å": 1.6, "film's_largest_move_Å": 1.7, "lesser_sites_passed": 2}, {"top_eV": 2.35, "neighbours_at_the_top_Å": "O 1.59, O 1.60, O 1.60, Na 2.63", "next_site_eV": 1.43, "neighbours_there_Å": "O 1.55, O 1.56, O 1.62, Na 2.69, Na 3.04", "guest_moves_Å": 1.9, "film's_largest_move_Å": 1.7, "lesser_sites_passed": 1}, {"top_eV": 1.91, "neighbours_at_the_top_Å": "O 1.58, O 1.62, O 1.62", "next_site_eV": 1.34, "neighbours_there_Å": "O 1.52, O 1.54, O 1.59, Na 2.54", "guest_moves_Å": 1.4, "film's_largest_move_Å": 2.2, "lesser_sites_passed": 2}], "film's_bonds_changed_at_the_end": {"broken": {"Na–O": 7}, "made": {"Na–O": 6}}, "lasting_change_in_the_film_eV": 0.08}}}, "doubts": ["Some of these results are doubtful; see the notes after them."], "notes_on_the_results": {"doubts": ["In cell 1 the guest leaves the film damaged, so a lower way probably exists, which may be a collective one."]}, "run_times": ["further relaxations at one charge, in r²SCAN at the searches' cutoff, in our DFT code, 2 runs (109 atoms): 65 to 76 s each on one H100.", "a stretch of the search for hops, in r²SCAN at the searches' cutoff, in our DFT code, 9 runs (109 atoms): 277 to 2,688 s each on one H100.", "searches for saddles and their ends with a learned potential, and not DFT, 8 runs (109 atoms): 263 to 730 s each on one shared H100.", "saddles from proposed paths, in r²SCAN at the searches' cutoff, in our DFT code, 4 runs (109 atoms): 52 to 153 s each on one H100.", "relaxations of the film with the guest taken out, in r²SCAN at the searches' cutoff, in our DFT code, 4 runs (108 atoms): 286 to 463 s each on 4 vCPUs (AMD EPYC 9755).", "single points in r²SCAN, with the search for lower states, in our DFT code, 10 runs (108 to 109 atoms): 51 to 325 s each on 8 vCPUs (AMD EPYC 9755).", "single points in r²SCAN, then r²SCAN+rVV10, then PBEsol, with the search for lower states, in our DFT code, 6 runs (109 atoms): 70 to 117 s each on 8 vCPUs (AMD EPYC 9755).", "single points in HSE06, then DD-PBE0, with the search for lower states, in our DFT code, 6 runs (109 atoms): 15 to 23 s each on one H100.", "bands that could complete a lower chain, in r²SCAN at the searches' cutoff, in our DFT code (109 atoms): 46 s on one H100."]}